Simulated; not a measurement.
{"formula": "GeO", "space_group": "Pca2_1", "property": "point defect", "of": {"defect": "Ni on Ge's site"}, "method": {"name": "r²SCAN+rVV10 supercell at one k-point, searched from several starting structures in PBEsol, corrected for its size, and set against HSE06's band edges", "program": "VASP 6.6.1, with our DFT code for the band edges and the permittivity, and pydefect 0.10.1 for the correction", "known_error": "Twenty-nine levels of Ti to Cu, nearly all in tetrahedral semiconductors, were 0.2 eV from measured ones on average, but both in gaps of over 3.5 eV were 0.8 too high; formation energies were 0.5 eV off for Schottky and Frenkel pairs, nearly all in halides, and a like calculation of neutral oxygen vacancies was 0.8 eV off."}, "notes": ["Charges from +2 to −2 were calculated, in a supercell of 64 atoms whose images lie 10.5 Å apart. There, at one mean-value k-point, away from Γ, VASP relaxed 23 defect structures with PBEsol, and then, with r²SCAN+rVV10, the best at each charge that the defect held. A relaxation stops, often at its first step in the second functional, once it is predicted to gain under 4 meV more in the first or 8 meV in the second, and that gain is counted. One that runs out of steps may have up to 50 meV left. The size correction (after Kumagai and Oba) uses a static permittivity of 8.1 to 11.7 by axis.", "Where Ni has a partly filled d or f shell, its levels are less sure, since r²SCAN misplaces such a shell.", "The remaining notes are on the crystal's structure and ground state.", "The gap in r²SCAN+rVV10 is typically 20 to 30% too narrow, by our tests."], "caution": "Some of these results are doubtful; see the notes after them.", "structure": {"cell": {"a": 5.054, "b": 5.268, "c": 4.739}, "sites": [["Ge", "4a", 0.0372, 0.22, 0], ["O", "4a", 0.1232, 0.0951, 0.369]], "relaxed_in": "r²SCAN+rVV10", "starting_structure": "a guess, made by putting other elements into another crystal's structure, and relaxing or resizing it with learned potentials"}, "values": {"host_band_gap_eV": 2.71, "stable_charges": [0, -1, -2], "transition_levels": [{"charges": "0/-1", "above_valence_band_eV": 1.21, "below_conduction_band_eV": 1.5}, {"charges": "-1/-2", "above_valence_band_eV": 1.38, "below_conduction_band_eV": 1.33}], "formation_energy_with_fermi_level_at_valence_band_top_eV": {"0": 2.1, "-1": 3.31, "-2": 4.7}, "formation_energy_with_fermi_level_in_mid_gap_eV": 1.96, "growth_for_these_energies": {"favours_the_defect": "most", "chemical_potentials_from_elements_at_0_K_eV": {"Ni": -0.57, "Ge": 0.0}, "in_equilibrium_with": ["the phases into which the crystal would decompose, in its place", "elemental Ge", "solid NiGe from the Materials Project"]}, "unpaired_electrons": {"0": 2, "-1": 1, "-2": 0}, "capture_of_a_carrier": {"charge_before": -2, "captures": "hole", "zero_phonon_line_eV": 1.38, "relaxation_energy_eV": 0.51, "mean_phonon_energy_meV": 49, "huang_rhys_factor": 10.5, "classical_barrier_to_nonradiative_capture_eV": 0.37, "emission_peak_if_radiative_eV": 0.87, "emission_width_at_300_K_eV": 0.43}}, "ground_state": {"method": "r²SCAN+rVV10", "program": "our DFT code", "energy_above_hull_meV_per_atom": 170, "magnetic_order": "none"}, "notes_on_the_results": {"notes": ["Aligned by the mean electrostatic potential, HSE06's valence-band top lies 0.26 eV below r²SCAN+rVV10's, and its conduction-band bottom 0.29 eV above r²SCAN+rVV10's, whose gap is 2.16 eV with the supercell's settings. Unless it is said below, a deep level stays put while those edges move, so its depth changes by that edge's shift.", "At a charge of 0, with two unpaired electrons and 84% of the atoms' spin on one Ni, it has 3 O at 1.86 to 1.92 Å, where Ge had 3 O at 1.92 to 1.95 Å, and lies 0.4 Å off the site. At a charge of −1, with one unpaired electron and 79% of the atoms' spin on one Ni, it has 1 O at 1.90 Å and 1 Ge at 2.23 Å, where Ge had 3 O at 1.92 to 1.95 Å (of which 2 O are now 4.09 to 4.21 Å away), and lies 2.6 Å off the site. At a charge of −2, it has 1 O at 1.92 Å and 2 Ge at 2.15 to 2.32 Å, where Ge had 3 O at 1.92 to 1.95 Å (of which 2 O are now 4.11 to 4.18 Å away), and lies 2.6 Å off the site.", "These energies put the crystal 170 meV per atom above its competing phases of other formulas, so it is taken as level with them, which narrows the chemical potentials' range or fixes them.", "At a charge of −2 the defect can capture a hole from the valence-band top, which frees 1.38 eV. The atoms then move, by 3.1 amu^½ Å in mass-weighted distance, and give 0.51 eV to phonons, so the emission peaks at 0.87 eV. Of that relaxation, 0.15 eV is the correction for the cell's size, mostly for the ions' polarisation beyond it. The motion and its forces are only those within the cell. By the forces that set off that motion, the phonons' mean energy is 49 meV, and so the Huang–Rhys factor is 11. That makes the band 0.37 eV wide at half its height in the cold, and 0.43 eV at 300 K. The two states' parabolas cross 0.37 eV up, which is the classical barrier to capture without light. Any error in HSE06's gap passes into these energies. Stiff modes rule the phonons' mean energy, so the Huang–Rhys factor is a lower bound. This isn't the light of a transition within Ni's own d or f shells, which wasn't calculated. In our tests in GaN, this method's emission peaks were 0.15 to 0.9 eV too low.", "These numbers aren't settled, and are only for information. With the Fermi level at the valence-band top, the formation energy came out at 7.39 eV at a charge of +2.", "O₂ is taken as no richer than at 1000 K and 1 bar, and all else is at 0 K. With the Fermi level less than 0.36 eV below the conduction-band bottom its energy is below zero, so it would form until it had pushed the Fermi level back. No growth is in equilibrium with so unstable a crystal. Its own atoms' chemical potentials are on average 0.17 eV higher than those that are used, and one element's may be many times that, which would shift the formation energies, but not the levels.", "The charge −1 is stable by only 0.08 eV, which is within this method's error, so it may not be stable at all. At a charge of −1 and −2 it has moved so far that it is really an interstitial beside a vacancy. An electron that might trap itself beside it wasn't sought. Only the nearest neighbours are listed, so longer bonds may be left out. HSE06 often makes so wide a gap too narrow, by a few tenths of an eV or, in the widest, by over 2 eV, so levels may lie further from one edge or both than is given, and one just inside the true gap may be missed. The edges' error also passes into the formation energies of charged states, and of those with a shallow or localised carrier."]}, "run_times": {"this_property": ["Our DFT code, r²SCAN single point, 2 runs (8 atoms): 8 s (96 k-points) and 16 s (300 k-points) on 4 vCPUs (AMD EPYC).", "Our DFT code, r²SCAN single point with band energies, 2 runs (8 atoms, 96 k-points): 10 s (bands at 21 k-points) and 19 s (bands at 114 k-points) on 4 vCPUs (AMD EPYC).", "Our DFT code, HSE06 single point with band energies (8 atoms, 5×5×5 k-mesh, bands at 2 k-points): 34 s on 16 vCPUs (AMD EPYC).", "Our DFT code, r²SCAN single point with band energies (8 atoms, 192 k-points, bands at 4 k-points): 9 s on 4 vCPUs (AMD EPYC).", "Our DFT code, r²SCAN DFPT Γ-point phonons, permittivity and Born charges with their ground state (8 atoms, 108 k-points, further k-points of its own for the field's response): 20 s on 16 vCPUs (AMD EPYC).", "pydefect, finite-size charge corrections, 25 runs: 2 to 3 s each on 4 vCPUs (AMD EPYC), summing to 54 s.", "Its runs, timed or not, include those on the perfect crystal, and any on an element, but not those behind its hull of competing phases."]}}